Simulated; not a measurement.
{"formula": "BaAg2SnSe2S2", "space_group": "C2", "property": "effective masses", "method": {"name": "r²SCAN+rVV10 without spin–orbit coupling or phonons, as the bare bands' conductivity masses, averaged over each edge's carriers at 300 K", "program": "The DFT code and BoltzTraP2 26.3.1"}, "notes": ["A carrier's mass is the harmonic mean over directions.", "The distance to the next band is the least at one k-point, among the states within 0.1 eV of the edge.", "Coordinates of k are in the reciprocal axes of the conventional cell.", "The remaining notes are on the crystal's structure and ground state.", "r²SCAN+rVV10 puts Cu's and Ag's filled d levels too high, so such a compound's gap is typically 0.6 to 1.1 eV too narrow, and can close."], "caution": "Some of these results are doubtful; see the notes after them.", "structure": {"cell": {"a": 9.968, "b": 8.215, "c": 7.001, "beta": 132.87}, "sites": [["Ag", "2a", 0, 0, 0], ["Ag", "2a", 0, 0.3648, 0], ["Ba", "2b", 0, 0.6959, 0.5], ["Sn", "2b", 0, 0.2025, 0.5], ["Se", "4c", 0.2031, 0.0254, 0.9035], ["S", "4c", 0.1897, 0.369, 0.4825]], "relaxed_in": "r²SCAN+rVV10", "starting_structure": "a calculated one from the Open Quantum Materials Database"}, "values": {"electron_mass_mₑ": 0.29, "electron_masses_by_direction_mₑ": {"along c": 0.21, "normal to the bc plane": 0.3, "along b": 0.46}, "electron_density_of_states_mass_mₑ": 0.3, "effective_density_of_conduction_states_at_300_K_per_cm3": 4e+18, "conduction_bottom_at": "Γ", "distance_to_the_next_conduction_band_eV": 1.48, "hole_mass_mₑ": 0.44, "hole_masses_by_direction_mₑ": {"at 16° from the normal to the ab plane": 0.32, "at 16° from a": 0.41, "along b": 0.79}, "hole_density_of_states_mass_mₑ": 0.45, "effective_density_of_valence_states_at_300_K_per_cm3": 7.7e+18, "valence_top_at": "zone-boundary point k = (0, 1, 0)", "distance_to_the_next_valence_band_eV": 1.68}, "ground_state": {"method": "r²SCAN+rVV10", "program": "dft", "energy_above_hull_meV_per_atom": 6, "magnetic_order": "none"}, "notes_on_the_results": {"notes": ["The gap of these bands, 0.58 eV, is well under HSE06's with spin–orbit coupling, 1.12, so a light band's mass is probably too light."], "on_the_method": {"known_error": "These bands' gap is far from HSE06's, which our tests don't cover, and a light band's mass can then be off by a factor of two or more."}}, "run_times": {"this_property": ["r²SCAN+rVV10 single point with band energies, 5 runs (8 atoms, 5×5×5 k-mesh): from 12 s (bands at 88 k-points) to 19 s (bands at 158 k-points) on 16 vCPUs (AMD EPYC), summing to 82 s.", "BoltzTraP2, band interpolation and Boltzmann transport (8 atoms, 2 bands, 459 irreducible k-points): 6 s on 4 vCPUs (AMD EPYC).", "Together these used 22 vCPU-minutes."]}}